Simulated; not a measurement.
{"formula": "BaTi6O13", "space_group": "P-1", "property": "elastic stiffness", "method": {"name": "r²SCAN, from the stresses under strains of about 1% with the atoms relaxed, at 0 K", "program": "dft", "known_error": "In our tests of r²SCAN on semiconductors and insulators without moments, the bulk modulus was typically 6% from the measured one (167 crystals), and the shear modulus 4%, mostly too high (57)."}, "notes": ["The constants are the independent ones, in Voigt's notation, with x along a and y in the plane of a and b.", "The first three moduli are a polycrystal's, as Hill's means of Reuss's and Voigt's bounds, and they give the sound speeds and the Debye temperature. The hydrostatic bulk modulus is a single crystal's, in the limit of zero pressure. The minimum conductivity is Cahill's estimate of what vibrations alone would carry in the same solid fully disordered, at high temperature, and isn't the crystal's.", "An elastically stable crystal can still have unstable vibrations.", "The remaining notes are on the crystal's structure and ground state.", "In a wide-gap oxide of Ti, V, Nb, Ta, Mo or W, the gap in r²SCAN is typically 0 to 15% below the measured edge of absorption, by our tests."], "values": {"bulk_modulus_GPa": 137, "shear_modulus_GPa": 70.0, "young_modulus_GPa": 180, "poisson_ratio": 0.28, "elastically_stable": true, "elastic_constants_GPa": {"C11": 225, "C12": 87.5, "C13": 87.1, "C22": 278, "C23": 87.2, "C33": 219, "C44": 61.7, "C55": 67.4, "C66": 73.3, "C14": 3.9, "C15": 2.1, "C16": -16.0, "C24": -10.1, "C25": -3.1, "C26": -7.5, "C34": 4.6, "C35": -6.6, "C36": 1.6, "C45": -1.2, "C46": -5.2, "C56": 3.3}, "density_g_per_cm3": 4.56, "hydrostatic_bulk_modulus_GPa": 136, "bulk_modulus_bounds_GPa": [136, 138], "shear_modulus_bounds_GPa": [68.9, 71.2], "universal_anisotropy_index": 0.18, "bulk_over_shear_modulus": 1.96, "young_moduli_along_x_y_z_GPa": [175, 226, 172], "linear_compressibilities_along_x_y_z_per_TPa": [2.7, 1.91, 2.73], "longitudinal_sound_speed_km_per_s": 7.11, "transverse_sound_speed_km_per_s": 3.92, "mean_sound_speed_km_per_s": 4.37, "debye_temperature_K": 576, "minimum_lattice_thermal_conductivity_W_per_m_K": 1.6}, "structure": {"cell": {"a": 7.481, "b": 7.538, "c": 9.893, "alpha": 72.44, "beta": 74.54, "gamma": 60.99}, "sites": [["Ba", "2i", 0.1756, 0.0313, 0.1307], ["Ti", "2i", 0.092, 0.1554, 0.503], ["Ti", "2i", 0.1812, 0.3716, 0.7517], ["Ti", "2i", 0.255, 0.5079, 0.2793], ["Ti", "2i", 0.2907, 0.5411, 0.981], ["Ti", "2i", 0.3691, 0.7247, 0.5029], ["Ti", "2i", 0.4218, 0.9165, 0.7682], ["O", "2i", 0.0472, 0.4147, 0.3743], ["O", "2i", 0.0628, 0.6754, 0.1405], ["O", "2i", 0.1017, 0.8739, 0.5995], ["O", "2i", 0.1301, 0.5421, 0.8721], ["O", "2i", 0.1909, 0.7116, 0.3767], ["O", "2i", 0.2236, 0.1513, 0.6397], ["O", "2i", 0.2406, 0.8288, 0.8905], ["O", "2i", 0.3317, 0.9899, 0.3875], ["O", "2i", 0.3442, 0.2924, 0.1395], ["O", "2i", 0.3734, 0.1309, 0.853], ["O", "2i", 0.3817, 0.4457, 0.6092], ["O", "2i", 0.4446, 0.5827, 0.117], ["O", "2i", 0.4827, 0.2763, 0.3665]], "relaxed_in": "r²SCAN", "starting_structure": "a measured one from the Crystallography Open Database"}, "ground_state": {"method": "r²SCAN", "program": "dft", "energy_above_hull_meV_per_atom": 1, "magnetic_order": "none"}, "run_times": {"this_property": ["r²SCAN relaxation in a fixed cell for the elastic constants, 13 runs (40 atoms, 48 k-points): from 2.0 min to 6.7 min (both of those: 10 steps) on 16 vCPUs, summing to 53 min."]}}